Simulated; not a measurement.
{"formula": "MnPtZn4", "space_group": "Cmmm", "property": "magnetic ground state among collinear orders", "method": {"name": "r²SCAN", "program": "dft", "known_error": "On metals of V to Ni other than oxides and halides in our tests, it told rightly whether a magnet has a net moment or is an antiferromagnet in 82 of 96, made strong magnets' net moments 14% too large on average, and gave moments to 13 of 22 that have no magnetic order. Its competing phases and elements may have used any of our builds. Put on one zero, their energies agreed within 0.13 meV per atom in nine of ten, but about one magnetic run in fifty ended in another state."}, "notes": ["The moments are spins alone, and a site's is that within a sphere whose radius is about 0.4 of its atom's shortest bond.", "The values with spin–orbit coupling rest on a further run, with no atom moved and the spins started along c. All the others leave it out.", "Plain r²SCAN's moments in the antiferromagnetic metals that we tested were about right where the measured ones are large, but 1 to 2 μB too high where those are about 2 μB or less. Plain r²SCAN also gives moments, small or large, to many metals that have no magnetic order."], "caution": "Some of these results are doubtful; see the notes after them.", "structure": {"cell": {"a": 3.888, "b": 11.484, "c": 3.817}, "sites": [["Mn", "2a", 0, 0, 0], ["Pt", "2c", 0.5, 0, 0.5], ["Zn", "4i", 0, 0.3315, 0], ["Zn", "4j", 0, 0.1633, 0.5]], "relaxed_in": "r²SCAN", "starting_structure": "a calculated one from the Alexandria database"}, "values": {"magnetic_order": "antiferromagnetic", "kind_of_order_is_decided_in_this_method": true, "net_moment_μB_per_formula_unit": 0.0, "site_moments_μB": {"Mn": [3.93, -3.93]}, "with_spin_orbit": {"sizes_of_spin_moments_μB": {"Mn": 3.92}}, "without_it_on_the_same_k_points": {"sizes_of_spin_moments_μB": {"Mn": 3.93}}, "list_of_orders": [{"order": "spins opposed in half of the Mn–Mn pairs at 3.91 Å and none at 5.91 Å", "energy_meV_per_magnetic_atom": -113}, {"order": "the ground state's order (spins opposed in half of the Mn–Mn pairs at 3.91 Å and half at 5.91 Å)", "energy_meV_per_magnetic_atom": -112}, {"order": "spins opposed in half of the Mn–Mn pairs at 3.91 Å and all at 5.91 Å", "energy_meV_per_magnetic_atom": -89}, {"order": "parallel spins", "energy_meV_per_magnetic_atom": 0}, {"order": "spins opposed in all of the Mn–Mn pairs at 3.91 Å and half at 5.91 Å", "energy_meV_per_magnetic_atom": 54}]}, "ground_state": {"method": "r²SCAN", "program": "dft", "energy_above_hull_meV_per_atom": 45}, "notes_on_the_results": {"notes": ["By their coarse meshes of k-points, the list's energies can be several meV off.", "Spins are parallel out to 3.82 Å, and opposed in all of the Mn–Mn pairs at 3.89 Å and in all at 5.45 Å. The spins form alternating (110) layers, 3.7 Å apart.", "This is the lowest state found from six collinear starts. The list's distances and energies, per Mn, are from rougher runs with fewer k-points, on the structure to which parallel spins first relaxed. With the two compared states relaxed and with the full k-points, this state lies 132 meV per Mn below parallel spins. The order that is lowest in the list ends 5.5 meV per Mn above this one. The list leaves out further states, from +16.2 up.", "In its magnetic order, a distortion strains the crystal by up to 0.3%, which is averaged out in the structure that is given."]}}